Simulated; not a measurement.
{"formula": "C6H10GdN3O11P2", "space_group": "C2/c", "property": "electric field gradients and quadrupole couplings", "method": {"name": "r²SCAN+rVV10", "program": "dft", "known_error": "In our tests on 74 crystals, none a known magnet or with a U, 83 quadrupole couplings lay typically 10% from the measured ones, but small ones can be far off, and in four salts with nearly degenerate d orbitals Fe's Mössbauer splittings were mostly 1.6 to 3 times too large."}, "notes": ["The gradients are for atoms at rest. Vzz is the tensor's principal value of largest size. A coupling is the size of eQVzz/h, for the isotope's tabulated quadrupole moment Q (Stone, IAEA, INDC(NDS)-0833, 2021). A site's number counts its element's sites in the structure's order.", "Spin–orbit coupling is left out, which can move the gradients at and beside Gd. In our tests it moved some heavy elements' by next to nothing, and Bi's in Bi₂Se₃ by over half.", "The gradient at Gd is less sure than the known error says: in our tests on three metals, Gd's was 0.4 to 1.6 times the measured one.", "The gradients are those of the magnetic state, whose order, uneven filling of the orbitals or slight distortion can give a site a gradient or an asymmetry that the structure's symmetry forbids. Where it makes a site's atoms differ, the largest is given. An NQR line leaves out the hyperfine field of that order, which would split it.", "Our tests had no ²H, and no ¹⁴N in a molecule. Where water or a CH₃, NH₃ or NH₄ group turns, a measured coupling is an average, and can be far smaller.", "The remaining notes are on the crystal's structure and ground state.", "The gap in r²SCAN+rVV10 is typically 20 to 30% too narrow, by our tests.", "r²SCAN+rVV10 can choose the wrong magnetic order, or give one to a crystal that really has none."], "caution": "Some of these results are doubtful; see the notes after them.", "structure": {"cell": {"a": 13.586, "b": 10.675, "c": 9.944, "beta": 107.94}, "sites": [["Gd", "4e", 0, 0.1365, 0.25], ["C", "8f", 0.1414, 0.237, 0.9252], ["C", "8f", 0.1785, 0.2548, 0.6972], ["C", "8f", 0.182, 0.2365, 0.083], ["P", "8f", 0.1539, 0.0989, 0.6198], ["O", "4e", 0, 0.5378, 0.25], ["O", "8f", 0.0638, 0.361, 0.3471], ["O", "8f", 0.0772, 0.0336, 0.6764], ["O", "8f", 0.1176, 0.2243, 0.1477], ["O", "8f", 0.127, 0.1139, 0.4621], ["O", "8f", 0.239, 0.4729, 0.3206], ["N", "4e", 0, 0.4227, 0.25], ["N", "8f", 0.2177, 0.2501, 0.8512], ["H", "8f", 0.0866, 0.315, 0.8952], ["H", "8f", 0.0975, 0.1501, 0.8927], ["H", "8f", 0.1071, 0.3096, 0.6658], ["H", "8f", 0.1829, 0.4354, 0.3502], ["H", "8f", 0.2349, 0.3027, 0.6576]], "relaxed_in": "r²SCAN+rVV10", "starting_structure": "a measured one from the Crystallography Open Database"}, "values": {"sites": {"Gd": {"Vzz_1e21_V_per_m2": 6.47, "asymmetry": 0.97, "isotope": "155Gd", "quadrupole_coupling_size_MHz": 199, "highest_NQR_line_MHz": 114}, "C1": {"Vzz_1e21_V_per_m2": 3.25, "asymmetry": 0.41}, "C2": {"Vzz_1e21_V_per_m2": 3.5, "asymmetry": 0.17}, "C3": {"Vzz_1e21_V_per_m2": 3.1, "asymmetry": 0.5}, "P": {"Vzz_1e21_V_per_m2": 3.95, "asymmetry": 0.25}, "O1": {"Vzz_1e21_V_per_m2": -20.6, "asymmetry": 0.99, "isotope": "17O", "quadrupole_coupling_size_MHz": 12.7, "highest_NQR_line_MHz": 3.38}, "O2": {"Vzz_1e21_V_per_m2": 21.5, "asymmetry": 0.66, "isotope": "17O", "quadrupole_coupling_size_MHz": 13.3, "highest_NQR_line_MHz": 3.73}, "O3": {"Vzz_1e21_V_per_m2": 8.4, "asymmetry": 0.01, "isotope": "17O", "quadrupole_coupling_size_MHz": 5.2, "highest_NQR_line_MHz": 1.56}, "O4": {"Vzz_1e21_V_per_m2": -12.9, "asymmetry": 0.8, "isotope": "17O", "quadrupole_coupling_size_MHz": 7.99, "highest_NQR_line_MHz": 2.18}, "O5": {"Vzz_1e21_V_per_m2": 7.74, "asymmetry": 0.06, "isotope": "17O", "quadrupole_coupling_size_MHz": 4.79, "highest_NQR_line_MHz": 1.44}, "O6": {"Vzz_1e21_V_per_m2": 12.4, "asymmetry": 0.77, "isotope": "17O", "quadrupole_coupling_size_MHz": 7.65, "highest_NQR_line_MHz": 2.1}, "N1": {"Vzz_1e21_V_per_m2": -0.42, "asymmetry": 0.94, "Vzz_axis": "at 90° to its shortest bond (to O)", "isotope": "14N", "quadrupole_coupling_size_MHz": 0.207, "highest_NQR_line_MHz": 0.204}, "N2": {"Vzz_1e21_V_per_m2": -8.11, "asymmetry": 0.1, "Vzz_axis": "at 89° to its shortest bond (to C)", "isotope": "14N", "quadrupole_coupling_size_MHz": 4.01, "highest_NQR_line_MHz": 3.1}, "H1": {"Vzz_1e21_V_per_m2": 2.55, "asymmetry": 0.07, "isotope": "2H", "quadrupole_coupling_size_MHz": 0.176, "highest_NQR_line_MHz": 0.135}, "H2": {"Vzz_1e21_V_per_m2": 2.52, "asymmetry": 0.07, "isotope": "2H", "quadrupole_coupling_size_MHz": 0.174, "highest_NQR_line_MHz": 0.134}, "H3": {"Vzz_1e21_V_per_m2": 2.7, "asymmetry": 0.08, "isotope": "2H", "quadrupole_coupling_size_MHz": 0.187, "highest_NQR_line_MHz": 0.144}, "H4": {"Vzz_1e21_V_per_m2": 3.43, "asymmetry": 0.11, "isotope": "2H", "quadrupole_coupling_size_MHz": 0.237, "highest_NQR_line_MHz": 0.184}, "H5": {"Vzz_1e21_V_per_m2": 2.66, "asymmetry": 0.07, "isotope": "2H", "quadrupole_coupling_size_MHz": 0.184, "highest_NQR_line_MHz": 0.141}}}, "ground_state": {"method": "r²SCAN+rVV10", "program": "dft", "energy_above_hull_meV_per_atom": 302, "magnetic_order": "ferromagnetic", "kind_of_order_is_decided_in_this_method": false}, "notes_on_the_results": {"notes": ["By Löwdin's projections, N1's p orbital along the axis of Vzz holds 1.15 electrons, and the two across it 0.98 each on average; N2's p orbital along the axis of Vzz holds 1.54 electrons, and the two across it 1.18 each on average. These counts move charge from anions to cations, so they compare only between sites with like neighbours, and to about 0.03 electron. In our tests such counts followed large changes of a gradient, but not always those of about 10%.", "Where the asymmetry is near 1, Vzz's sign and axis say little.", "The remaining notes are on the crystal's structure and ground state.", "The magnetic order is undecided, since the lowest states are too close to rank with confidence."]}, "run_times": {"this_property": ["r²SCAN+rVV10 single point with electric field gradients (66 atoms, 60 k-points, spin-polarised): 2.3 min on 16 vCPUs (AMD EPYC).", "r²SCAN+rVV10 single point (66 atoms, 60 k-points, spin-polarised): 3.2 min on 16 vCPUs (AMD EPYC).", "Together these used 89 vCPU-minutes."]}}